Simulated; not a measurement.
{"formula": "Ag2Se", "space_group": "Pnma", "property": "Seebeck coefficient against doping and temperature", "of": {"carriers": "electrons"}, "method": {"name": "Boltzmann equation at a constant relaxation time, on HSE06's bands with spin–orbit coupling, as our own script fitted them to its levels and r²SCAN's", "program": "The DFT code and BoltzTraP2 26.3.1", "known_error": "In our tests on five undoped semimetals at 300 K, it had the wrong sign in two, and missed the measured coefficients by 8 to 79 μV/K, while it gave another, Fe₂VAl, a false gap of about 1 eV. In later tests with the DFT code on ScAs and WSi₂, whose bands overlap by over 1 eV, it had the right signs, and missed their small coefficients by up to 7 μV/K. In our tests on 16 doped crystals with gaps under 1 eV in r²SCAN, it missed 66 measured coefficients by 20 μV/K in the median, and nine in ten by under 70."}, "notes": ["BoltzTraP2 interpolated the bands from 609 k-points that symmetry leaves distinct, and misses further points near the edges by about 2 meV.", "The undoped values hang on the gap, and the coefficient above all on the assumption that electrons and holes have the same relaxation time. At 300 K they hold only for a perfect crystal, since a real one's defects can outnumber so few carriers.", "Each mass is that of one parabolic band with as many electrons and the same conductivity or Seebeck coefficient. Those are of the electrons alone, and count the undoped crystal's own among them.", "The values without an axis are for grains of all orientations side by side.", "While one sign of carrier conducts, the coefficient depends on how the relaxation time changes with energy, and not on its length. The second set of values has scattering in proportion to the density of states, which in doped crystals missed measurements by more, nearly always falling short, and sometimes had the wrong sign.", "The highest power factor is sought among the dopings of 10¹⁷ to 10²¹ per cm³ that give the coefficient the carriers' own sign, and leave the Fermi level within 0.5 eV of the gap.", "Doping only moves the Fermi level in the static crystal's bands, which is crude at 10²¹ per cm³. Phonon drag and polarons are left out, and whether the crystal can be so doped or so heated isn't calculated.", "The remaining notes are on the crystal's structure and ground state.", "r²SCAN puts Cu's and Ag's filled d levels too high, so such a compound's gap is typically 0.6 to 1.1 eV too narrow, and can close."], "caution": "Some of these results are doubtful; see the notes after them.", "values": {"net_doping_per_cm3": [1e+18, 1e+19, 1e+20, 1e+21], "seebeck_coefficient_microvolt_per_K": {"300 K": [-372, -184, -45, null], "600 K": [-70, -196, -85, null], "900 K": [-27, -78, -113, null]}, "seebeck_coefficient_with_scattering_by_density_of_states_microvolt_per_K": {"300 K": [-351, -164, -34, null], "600 K": [-273, -217, -65, null], "900 K": [-203, -191, -91, null]}, "seebeck_coefficient_by_axis_microvolt_per_K": {"a": {"300 K": [-379, -186, -43, null], "600 K": [-213, -226, -82, null], "900 K": [-139, -159, -112, null]}, "b": {"300 K": [-380, -198, -46, null], "600 K": [31, -171, -86, null], "900 K": [28, -33, -112, null]}, "c": {"300 K": [-354, -170, -49, null], "600 K": [41, -159, -91, null], "900 K": [78, 9, -116, null]}}, "conductivity_over_relaxation_time_1e18_per_ohm_m_s": {"300 K": [0.11, 1.1, 9.9, null], "600 K": [0.67, 1.3, 9.8, null], "900 K": [2.6, 2.9, 9.8, null]}, "conductivity_over_relaxation_time_by_axis_1e18_per_ohm_m_s": {"a": {"300 K": [0.18, 1.7, 15, null], "600 K": [0.86, 1.9, 15, null], "900 K": [3.3, 3.9, 15, null]}, "b": {"300 K": [0.068, 0.7, 7.0, null], "600 K": [0.55, 0.88, 7.0, null], "900 K": [2.1, 2.2, 7.0, null]}, "c": {"300 K": [0.096, 0.89, 7.2, null], "600 K": [0.61, 0.98, 7.3, null], "900 K": [2.5, 2.5, 7.5, null]}}, "undoped_seebeck_coefficient_microvolt_per_K": {"300 K": -74, "600 K": -33, "900 K": -20}, "undoped_seebeck_coefficient_with_scattering_by_density_of_states_microvolt_per_K": {"300 K": -476, "600 K": -276, "900 K": -204}, "undoped_seebeck_coefficient_by_axis_microvolt_per_K": {"a": {"300 K": -391, "600 K": -198, "900 K": -136}, "b": {"300 K": 217, "600 K": 74, "900 K": 35}, "c": {"300 K": 20, "600 K": 85, "900 K": 86}}, "undoped_conductivity_over_relaxation_time_1e18_per_ohm_m_s": {"300 K": 0.016, "600 K": 0.65, "900 K": 2.6}, "undoped_conductivity_over_relaxation_time_by_axis_1e18_per_ohm_m_s": {"a": {"300 K": 0.018, "600 K": 0.79, "900 K": 3.3}, "b": {"300 K": 0.015, "600 K": 0.55, "900 K": 2.1}, "c": {"300 K": 0.015, "600 K": 0.6, "900 K": 2.5}}, "undoped_carriers_of_each_sign_per_cm3": {"300 K": 8.9e+16, "600 K": 4e+18, "900 K": 1.8e+19}, "fermi_level_above_the_conduction_band_bottom_eV": {"300 K": [-0.05, 0.02, 0.2, null], "600 K": [-0.07, -0.02, 0.19, null], "900 K": [-0.03, -0.01, 0.18, null]}, "conductivity_mass_in_electron_masses": {"300 K": [0.25, 0.25, 0.28, null], "600 K": [0.27, 0.27, 0.29, null], "900 K": [0.28, 0.28, 0.29, null]}, "seebeck_mass_in_electron_masses": {"300 K": [0.41, 0.39, 0.33, null], "600 K": [0.36, 0.35, 0.32, null], "900 K": [0.33, 0.33, 0.32, null]}, "highest_power_factor_over_relaxation_time_1e10_W_per_m_K2_s": {"300 K": 3.8, "600 K": 8.2, "900 K": 13}, "doping_at_that_power_factor_per_cm3": {"300 K": 1e+19, "600 K": 4e+19, "900 K": 1e+20}, "seebeck_coefficient_at_that_power_factor_microvolt_per_K": {"300 K": -162, "600 K": -139, "900 K": -113}, "gap_of_these_bands_eV": 0.28}, "structure": {"cell": {"a": 7.163, "b": 4.887, "c": 6.993}, "sites": [["Ag", "4c", 0.0763, 0.25, 0.2012], ["Ag", "4c", 0.3899, 0.25, 0.9292], ["Se", "4c", 0.2823, 0.25, 0.5307]], "relaxed_in": "r²SCAN", "starting_structure": "a calculated one from the Open Quantum Materials Database"}, "ground_state": {"method": "r²SCAN", "program": "dft", "energy_above_hull_meV_per_atom": 9, "magnetic_order": "none"}, "notes_on_the_results": {"notes": ["The bands are r²SCAN's, corrected by a fit to HSE06's own levels at 51 k-points. Near the edges the fit misses a point that is left out of it by about 9 meV, on average.", "The bands have a gap of 0.28 eV, against a gap of 0.08 eV in r²SCAN with spin–orbit coupling. HSE06 was made self-consistent on a thin k-mesh, which can widen a narrow gap by about 0.05 eV.", "Within 0.3 eV of their bottom, the conduction bands have minima at a point near k = (0, 0, 0.08) (2 valleys). Here k is in the reciprocal axes of the conventional cell. Near the valence band's top the fit misses one of HSE06's own levels by 53 meV. Valleys with a barrier of under 15 meV between them count as one.", "The undoped crystal's own electrons and holes change the coefficient by 10 μV/K or more up to 10¹⁹ per cm³ at 600 K and up to 10¹⁹ at 900 K, and the second set's often at heavier doping and lower temperature too. Those values hang on the gap, and on giving electrons and holes the same relaxation time.", "A null Seebeck coefficient at one doping is where the Fermi level would lie over 0.5 eV beyond the gap, which wasn't calculated.", "The remaining notes are on the crystal's structure and ground state.", "The crystal lies 9 meV per atom above another structure of this formula, a measured one (COD 2230972) in space group P2_12_12_1."]}, "run_times": {"this_property": ["r²SCAN+SOC single point with band energies, 13 runs (12 atoms, 72 k-points): from 15 s (bands at 9 k-points) to 41 s (bands at 57 k-points) on 16 vCPUs (AMD EPYC), summing to 6.8 min.", "Gaussian-process model of a hybrid's correction to the bands, 4 runs: 2 s each on 4 vCPUs (AMD EPYC), summing to 8 s.", "HSE06+SOC single point with band energies, 6 runs (12 atoms, 16 k-points, light settings): from 63 s (bands at 6 k-points) to 94 s (bands at 9 k-points) on 32 vCPUs, summing to 7.6 min.", "BoltzTraP2, band interpolation and Boltzmann transport (12 atoms, 9 bands, 609 irreducible k-points): 12 s on 4 vCPUs (AMD EPYC).", "BoltzTraP2, band interpolation and search for valleys (12 atoms, 9 bands, 609 irreducible k-points): 10 s on 4 vCPUs (AMD EPYC).", "Together these used 5.9 vCPU-hours."]}}